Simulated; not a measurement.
{"formula": "Na2LiAsSe4", "space_group": "I-4", "property": "effective masses", "method": {"name": "r²SCAN+rVV10 without spin–orbit coupling or phonons, as the bare bands' conductivity masses, averaged over each edge's carriers at 300 K", "program": "The DFT code and BoltzTraP2 26.3.1", "known_error": "In our tests against HSE06 with spin–orbit coupling, r²SCAN's mean masses were 8% off for the electrons of 12 semiconductors and 13% off for the holes of nine, which were mostly too light."}, "notes": ["A carrier's mass is the harmonic mean over directions.", "The distance to the next band is the least at one k-point, among the states within 0.1 eV of the edge.", "Spin–orbit coupling splits a degenerate valence top, and can make the holes' density-of-states mass lighter.", "Coordinates of k are in the reciprocal axes of the conventional cell.", "The remaining notes are on the crystal's structure and ground state.", "The gap in r²SCAN+rVV10 is typically 20 to 30% too narrow, by our tests."], "values": {"electron_mass_mₑ": 0.72, "electron_masses_by_direction_mₑ": {"in the ab plane": 0.79, "along c": 0.61}, "electron_density_of_states_mass_mₑ": 0.73, "effective_density_of_conduction_states_at_300_K_per_cm3": 1.6e+19, "conduction_bottom_at": "zone-boundary point k = (0, 0, 1)", "distance_to_the_next_conduction_band_eV": 2.46, "hole_mass_mₑ": 1.2, "hole_masses_by_direction_mₑ": {"in the ab plane": 1.7, "along c": 0.73}, "hole_density_of_states_mass_mₑ": 2.0, "effective_density_of_valence_states_at_300_K_per_cm3": 7.2e+19, "valence_top_at": "zone-boundary point k = (0, 0, 1)", "distance_to_the_next_valence_band_eV": 0.0}, "structure": {"cell": {"a": 7.178, "c": 7.801}, "sites": [["Na", "2a", 0, 0, 0], ["Na", "2c", 0, 0.5, 0.25], ["Li", "2b", 0, 0, 0.5], ["As", "2d", 0, 0.5, 0.75], ["Se", "8g", 0.1715, 0.2925, 0.5838]], "relaxed_in": "r²SCAN+rVV10", "starting_structure": "a calculated one from the Alexandria database"}, "ground_state": {"method": "r²SCAN+rVV10", "program": "dft", "energy_above_hull_meV_per_atom": 27, "magnetic_order": "none"}, "notes_on_the_results": {"notes": ["Two bands meet at the valence top, to within 5 meV."]}, "run_times": {"this_property": ["r²SCAN+rVV10 single point with band energies (8 atoms, 4×4×4 k-mesh, bands at 42 k-points): 22 s on 4 vCPUs (Intel Xeon).", "r²SCAN+rVV10 single point with band energies, 4 runs (8 atoms, 4×4×4 k-mesh): from 12 s (bands at 124 k-points) to 16 s (bands at 320 k-points) on 16 vCPUs (Intel Xeon), summing to 58 s.", "BoltzTraP2, band interpolation and Boltzmann transport (8 atoms, 4 bands, 305 irreducible k-points): 5 s on 4 vCPUs (AMD EPYC).", "Together these used 17 vCPU-minutes."]}}